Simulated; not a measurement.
{"formula": "CuCd(SeO3)2", "space_group": "P2_1/c", "property": "relaxed structure and ground state", "method": {"name": "rVV10", "program": "VASP 6.6.1", "in_general": "The crystal is relaxed with density functional theory in VASP, a plane-wave PAW code, using rVV10, a nonlocal van der Waals functional, with spin. DFT starts from a learned potential's guess (PET-MAD or PET-OMat) where that lies near the starting structure, and from the starting structure too where the guess goes far. A few collinear magnetic orders are tried wherever a moment survives, and the relaxation keeps the starting symmetry unless such an order lowers it. All this is at 0 K, for perfectly ordered crystals, without zero-point energy, spin–orbit coupling or a Hubbard U. VASP gives the energies, forces and stresses, and our own optimiser moves the atoms and the cell, with the stress corrected for the finite cutoff."}, "values": {"volume_Å3_per_atom": 14.62, "density_g_per_cm3": 4.88, "formation_energy_eV_per_atom": -0.934, "band_gap_eV": 0.93, "least_direct_gap_eV": 0.93, "magnetic_order": "antiferromagnetic", "net_spin_moment_μB_per_formula_unit": 0.0, "largest_atomic_spin_moment_μB": 0.59}, "structure": {"cell": {"a": 7.681, "b": 10.488, "c": 7.276, "beta": 93.73}, "sites": [["Cu", "4e", 0.1857, 0.0843, 0.4827], ["Cd", "4e", 0.2353, 0.0567, 0.0208], ["Se", "4e", 0.0714, 0.7244, 0.7451], ["Se", "4e", 0.445, 0.6099, 0.1944], ["O", "4e", 0.0449, 0.621, 0.9299], ["O", "4e", 0.0522, 0.6158, 0.5618], ["O", "4e", 0.1409, 0.2084, 0.2768], ["O", "4e", 0.2844, 0.0104, 0.7187], ["O", "4e", 0.3685, 0.0123, 0.3347], ["O", "4e", 0.4896, 0.6458, 0.424]], "relaxed_in": "rVV10", "starting_structure": "a measured one from the Crystallography Open Database", "before_relaxation": {"space_group": "P2_1/c", "cell": {"a": 7.515, "b": 10.394, "c": 7.257, "beta": 94.4}, "sites": [["Cu", "4e", 0.1835, 0.0819, 0.4769], ["Cd", "4e", 0.2396, 0.0497, 0.0134], ["Se", "4e", 0.0676, 0.7201, 0.7462], ["Se", "4e", 0.4468, 0.6071, 0.1975], ["O", "4e", 0.0433, 0.6198, 0.9278], ["O", "4e", 0.0477, 0.6139, 0.5687], ["O", "4e", 0.139, 0.2109, 0.2787], ["O", "4e", 0.2882, 0.011, 0.7123], ["O", "4e", 0.3685, 0.0144, 0.3305], ["O", "4e", 0.4866, 0.6382, 0.424]]}}, "measured": ["Measured at an unlisted temperature: a = 7.515 Å, b = 10.394 Å, c = 7.257 Å and β = 94.40° (Cao et al., Dalton Transactions, 2015; COD 7035127). The relaxed volume is 3.5% larger. In the measured cell, the relaxed fractional coordinates put every atom within 0.10 Å of its measured place."], "notes_on_the_results": {"notes": ["Relaxed CuCd(SeO₃)₂: space group P2_1/c, 40 atoms in the primitive cell, 14.62 Å³ per atom, 4.88 g/cm³", "Neighbours: Cu has 5 O (4 at 1.96 to 2.00 and 1 at 2.43 Å). Cd has 7 O (6 at 2.31 to 2.59 and 1 at 3.00 Å) [1 more O at 3.10 Å]. Se1 and Se2 have 3 O at 1.73 to 1.78 Å [SeO₃ trigonal pyramid]. O1 has 1 Se at 1.75 Å and 2 Cu at 1.96 and 2.43 Å. O2 has 1 Se at 1.75 Å and 2 Cd at 2.32 and 2.34 Å. O3 and O5 have 1 Se at 1.77 to 1.78 Å, 1 Cu at 1.97 to 2.00 Å (Se–O–Cu 116 to 117°) and 1 Cd at 2.48 to 2.59 Å. O4 has 1 Se at 1.78 Å, 1 Cu at 1.99 Å (Se–O–Cu 115°) and 1 Cd at 2.31 Å. O6 has 1 Se at 1.73 Å and 2 Cd at 2.32 and 3.00 Å. The shortest Cd–Se distance is 3.16 Å, Cu–Cu 3.38 Å, Cu–Cd 3.42 Å and Cd–Cd 3.80 Å.", "Formation energy: −0.934 eV per atom, from fcc Cu (space group Fm-3m), hcp Cd (space group P6_3/mmc), trigonal Se (space group P3_121) and O₂ molecules.", "Magnetism: undecided, since the lowest states are too close to rank with confidence. One has a net moment of 1.0 μB per formula unit, and the results here are for another, which is antiferromagnetic, with no net moment. Spins are opposed in all of the Cu–Cu pairs at 3.38 Å. The spins form alternating (100) layers, 2.9 to 4.8 Å apart. The moments within atomic spheres, whose radii are about 0.4 of each atom's shortest bond and so grow with it, are Cu ±0.59, O1 ±0.08, O3 ±0.08, O4 ±0.05, O5 ±0.08 μB.", "No state is clearly lower than this one, of those found from 13 collinear starts. On the structure relaxed from parallel spins, rougher runs with fewer k-points give the states these energies in meV per Cu, by the share of Cu–Cu pairs that are opposed: none at 3.38 Å, none at 5.03 Å and all at 5.13 Å, −2.4; none at 3.38 Å, half at 5.03 Å and all at 5.13 Å, −2.2; all at 3.38 Å, half at 5.03 Å and all at 5.13 Å, −1.5; this order (all at 3.38 Å, none at 5.03 Å and all at 5.13 Å), −0.6; parallel, 0. With the full k-points, and relaxed only where that promised a gain, this state lies 0.5 meV per Cu below parallel spins. Relaxing this order promised next to no gain, so its structure is the one to which the parallel start relaxed. The gap depends on the order: in rVV10 and on the same k-points, the other state, with a net moment of 1.0 μB per formula unit, has a gap that is 0.08 eV narrower. The list leaves out further states, from −0.4 up.", "Band gap (rVV10): 0.93 eV, direct, at the zone-boundary point k = (0.5, 0.5, 0). Here k is in the reciprocal axes of the conventional cell."]}, "run_times": {"this_calculation": ["The learned potential PET-MAD, first guess at the structure, which DFT may not use (40 atoms): 17 s on 4 vCPUs (AMD EPYC).", "VASP, rVV10 single point, 22 runs: from 2.5 min (40 atoms, 16 k-points, light settings) to 78 min (80 atoms, 16 k-points, spin-polarised) on 32 vCPUs, summing to 5.2 h.", "The learned potential PET-OMat, finite-difference Hessian to precondition DFT's relaxation (40 atoms): 16 s on 4 vCPUs (Intel Xeon).", "VASP, rVV10 relaxation (40 atoms, 24 k-points, spin-polarised, 5 steps): 26 min on 32 vCPUs (Intel Xeon).", "VASP, rVV10 single point with band energies (40 atoms, 32 k-points, bands at 136 k-points, spin-polarised): 55 min on 32 vCPUs (AMD EPYC).", "Together these used 209 vCPU-hours."]}}